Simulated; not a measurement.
{"formula": "Sr(NH3)2Br2", "space_group": "C2/m", "property": "effective masses", "method": {"name": "r²SCAN+rVV10 without spin–orbit coupling or phonons, as the bare bands' conductivity masses, averaged over each edge's carriers at 300 K", "program": "The DFT code and BoltzTraP2 26.3.1", "known_error": "We have no test on bands as narrow as its holes', whose masses depend strongly on the functional, and whose real carriers often hop as small polarons, while in our tests the electrons' masses of 12 semiconductors were 8% off HSE06's."}, "notes": ["A carrier's mass is the harmonic mean over directions.", "The distance to the next band is the least at one k-point, among the states within 0.1 eV of the edge.", "The remaining notes are on the crystal's structure and ground state.", "The gap in r²SCAN+rVV10 is typically 20 to 30% too narrow, by our tests."], "structure": {"cell": {"a": 13.46, "b": 4.52, "c": 6.128, "beta": 97.19}, "sites": [["Sr", "2a", 0, 0, 0], ["N", "4i", 0.137, 0, 0.3478], ["H", "4i", 0.2064, 0, 0.2975], ["H", "8j", 0.1342, 0.1786, 0.4483], ["Br", "4i", 0.387, 0, 0.1932]], "relaxed_in": "r²SCAN+rVV10", "starting_structure": "a calculated one from the Alexandria database"}, "values": {"electron_mass_mₑ": 0.42, "electron_masses_by_direction_mₑ": {"at 27° from [10−1]": 0.4, "at 15° from [101]": 0.43, "along b": 0.44}, "electron_density_of_states_mass_mₑ": 0.42, "effective_density_of_conduction_states_at_300_K_per_cm3": 6.7e+18, "conduction_bottom_at": "Γ", "distance_to_the_next_conduction_band_eV": 1.05, "hole_mass_mₑ": 3.3, "hole_masses_by_direction_mₑ": {"at 17° from [101]": 2.1, "along b": 3.8, "at 25° from [10−1]": 5.4}, "hole_density_of_states_mass_mₑ": 3.8, "effective_density_of_valence_states_at_300_K_per_cm3": 1.8e+20, "valence_top_at": "Γ", "distance_to_the_next_valence_band_eV": 0.2}, "ground_state": {"method": "r²SCAN+rVV10", "program": "dft", "energy_above_hull_meV_per_atom": 0, "magnetic_order": "none"}, "run_times": {"this_property": ["r²SCAN+rVV10 single point with band energies, 5 runs (11 atoms, 50 k-points): from 5 s (bands at 80 k-points) to 10 s (bands at 320 k-points) on 16 vCPUs, summing to 37 s.", "BoltzTraP2, band interpolation and Boltzmann transport (11 atoms, 4 bands, 570 irreducible k-points): 7 s on 4 vCPUs (Intel Xeon).", "Together these used 10 vCPU-minutes."]}}